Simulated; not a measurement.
{"formula": "Rb2Ag2BaCl6", "space_group": "C2/m", "property": "spin–orbit splittings at the band edges", "method": {"name": "r²SCAN with spin–orbit coupling", "program": "dft", "known_error": "In our tests on 11 semiconductors with no atom heavier than tellurium, r²SCAN's split-off energies were typically 5% under the measured ones (in Carrier and Wei, arXiv:cond-mat/0403409), while its gaps are usually too narrow, and its spin splittings have had only one test against measurement (Sakano et al., arXiv:1205.3005)."}, "notes": ["The bands, and so the gap, were made self-consistent with spin–orbit coupling, with no atom moved.", "The crystal has an inversion, which with time reversal keeps every level twofold, so no band's spins are split.", "Coordinates of k are in the reciprocal axes of the conventional cell.", "The remaining notes are on the crystal's structure and ground state.", "r²SCAN+rVV10 puts Cu's and Ag's filled d levels too high, so such a compound's gap is typically 1 to 2 eV too narrow, and can close."], "structure": {"cell": {"a": 14.013, "b": 7.548, "c": 7.481, "beta": 116.45}, "sites": [["Rb", "4i", 0.2387, 0, 0.6823], ["Ag", "4i", 0.4308, 0, 0.2953], ["Ba", "2a", 0, 0, 0], ["Cl", "4i", 0.2364, 0, 0.115], ["Cl", "8j", 0.0704, 0.2616, 0.3406]], "relaxed_in": "r²SCAN+rVV10", "starting_structure": "a calculated one from the Alexandria database"}, "values": {"r²SCAN_gap_without_the_coupling_eV": 3.49, "r²SCAN_gap_with_the_coupling_eV": 3.47, "valence_top_at": "zone-boundary point k = (0, 0, 0.5)", "conduction_bottom_at": "Γ", "valence_spin_splitting_meV": 0, "valence_spin_splitting_coefficient_α_eV_Å": 0, "conduction_spin_splitting_meV": 0, "conduction_spin_splitting_coefficient_α_eV_Å": 0}, "ground_state": {"method": "r²SCAN+rVV10", "program": "dft", "energy_above_hull_meV_per_atom": 98, "magnetic_order": "none"}, "notes_on_the_results": {"notes": ["Without the coupling, neither edge is a threefold level that lies clear of the other bands, so no split-off energy is given."]}, "run_times": {"this_property": ["r²SCAN single point, 2 runs (11 atoms): 10 s (3×3×3 k-mesh) and 23 s (120 k-points) on 4 vCPUs (Intel Xeon).", "r²SCAN single point with band energies (11 atoms, 3×3×3 k-mesh, bands at 81 k-points): 11 s on 16 vCPUs (Intel Xeon).", "r²SCAN single point with band energies (11 atoms, 3×3×3 k-mesh, bands at 20 k-points): 15 s on 4 vCPUs (Intel Xeon).", "r²SCAN+SOC single point with band energies (11 atoms, 3×3×3 k-mesh, with a search for the band edges over many further k-points): 17 s on 16 vCPUs (Intel Xeon).", "Together these used 11 vCPU-minutes."]}}